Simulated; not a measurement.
{"formula": "BaCaGa4O8", "space_group": "Imm2", "property": "refractive index and optical absorption", "method": {"name": "r²SCAN by independent particles, moved to HSE06's gap, without excitons, local fields, phonons or spin–orbit coupling", "program": "dft", "known_error": "In our tests on 54 crystals with direct gaps over 1.2 eV, it missed the refractive index measured below the gap by 3% on average, while Abbe numbers were about a quarter too high, and absorption near the edge was often only half the measured."}, "notes": ["The remaining notes are on the crystal's structure and ground state.", "The gap in r²SCAN is typically 20 to 30% too narrow, by our tests."], "structure": {"cell": {"a": 8.236, "b": 9.186, "c": 5.158}, "sites": [["Ba", "2a", 0, 0, 0], ["Ca", "2b", 0, 0.5, 0.4208], ["Ga", "8e", 0.2084, 0.3326, 0.9496], ["O", "4c", 0.1925, 0, 0.5633], ["O", "4d", 0, 0.3262, 0.0786], ["O", "8e", 0.2047, 0.3345, 0.5917]], "relaxed_in": "r²SCAN", "starting_structure": "a measured one from the Crystallography Open Database"}, "values": {"refractive_index_at_long_wavelengths": 1.78, "electronic_permittivity": 3.16, "refractive_index_at_589_nm": 1.8, "refractive_index_at_589_nm_by_polarisation": {"along a": 1.78, "along b": 1.81, "along c": 1.81}, "birefringence_at_long_wavelengths": 0.03, "birefringence_at_589_nm": 0.031, "abbe_number": 43, "onset_of_direct_absorption_at_1_per_μm_eV": 4.98, "onset_above_band_gap_eV": 0.05, "onset_of_direct_absorption_at_10_per_μm_eV": 5.52, "direct_absorption_at_589_nm_per_μm": 0, "efficiency_of_an_ideal_solar_cell_0.5_μm_thick_by_direct_absorption_percent": 0.0}, "ground_state": {"method": "r²SCAN", "program": "dft", "energy_above_hull_meV_per_atom": 0, "magnetic_order": "none"}, "notes_on_the_results": {"notes": ["Every transition is moved up by 1.08 eV, which makes the least direct gap 4.93 eV, as in HSE06. That is also its band gap.", "The transition across r²SCAN's least direct gap, at Γ, is allowed: its Kane energy 2|p|²/m is 2.2 eV, as a mean over polarisations (6.5 along a, 0.00 along b and 0.00 along c). Another strong transition lies only 0.11 eV higher, and isn't counted.", "Some polarisation reaches 1 per μm at 4.94 eV, and at 5.07 eV all of them do, a spread of 0.13 eV. By axis, it is first reached at 4.94 eV along a, 5.07 eV along b and 4.99 eV along c.", "Up to 12 eV, the mean ε₂, smoothed, has peaks of 3.1 at 8.5 eV and 3.1 at 10.0 eV.", "The onsets share the error of HSE06's gap. In our tests on crystals other than halides to which it gave 4 to 6 eV, HSE06 missed 14 measured band gaps by 0.4 eV on average, nearly always too narrow, and 28 edges of absorption by as much, either way."]}, "run_times": {"this_property": ["HSE06 single point with band energies (14 atoms, 32 k-points, bands at 1 k-point): 28 s on 16 vCPUs (AMD EPYC).", "r²SCAN single point with independent-particle optics, 2 runs (14 atoms, 96 k-points): 31 s (1 k-point for the optics, 35 empty bands) and 5.4 min (53 empty bands) on 4 vCPUs (Intel Xeon).", "Together these used 31 vCPU-minutes."]}}